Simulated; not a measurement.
{"formula": "LaMg2MnN4", "space_group": "Pmn2_1", "property": "lattice thermal conductivity", "of": {"temperature_K": 300}, "method": {"name": "the phonons' Boltzmann equation by relaxation times, with three-phonon and isotope scattering but none by spins, and wave-like tunnelling between branches, on forces from r²SCAN", "program": "The DFT code and phono3py 4.13, with our own scripts for the force constants", "known_error": "In our tests near 300 K, some in PBEsol, crystals that were too anharmonic for this method or had imaginary modes came out at 0.3 to 4 times the measured value."}, "notes": ["The crystal is taken as perfectly ordered, and any mixing of its elements on one kind of site, as in a solid solution, would usually lower the conductivity, and greatly if their masses differ widely.", "The forces are those of the ferromagnetic state that was calculated, at 0 K. Heat that the spins carry is left out, and so is their scattering of phonons. That scattering would lower the lattice's part, above all where the spins are disordered. In our test at 300 K, MnF₂, MnO and MnTe, and NiO and Fe₂O₃ with a U, came out at 0.7 to 1.4 times their measured conductivities, but Cr₂O₃ at 3.4 times.", "An element's sites are numbered in the order in which the structure lists them.", "Wavevectors q are in the reciprocal axes of the conventional cell.", "The remaining notes are on the crystal's structure and ground state.", "r²SCAN can choose the wrong magnetic order, or give one to a crystal that really has none."], "caution": "Some of these results are doubtful; see the notes after them.", "values": {"conductivity_W_per_m_K": null}, "structure": {"cell": {"a": 7.055, "b": 5.747, "c": 5.432}, "sites": [["La", "2a", 0, 0.1443, 0], ["Mg", "4b", 0.2438, 0.3415, 0.4888], ["Mn", "2a", 0, 0.8069, 0.482], ["N", "2a", 0, 0.1206, 0.5231], ["N", "2a", 0, 0.7577, 0.1583], ["N", "4b", 0.2037, 0.6779, 0.6128]], "relaxed_in": "r²SCAN", "starting_structure": "a calculated one from the Alexandria database"}, "ground_state": {"method": "r²SCAN", "program": "dft", "energy_above_hull_meV_per_atom": 82, "magnetic_order": "ferromagnetic", "kind_of_order_is_decided_in_this_method": false}, "notes_on_the_results": {"notes": ["The conductivity isn't settled, since the fitted force constants give imaginary phonons, among them one of 11i cm⁻¹ at q = (0, 1/2, 0) (in the Brillouin zone of Pmn2_1), moving the atoms mostly along a, with 67% of its kinetic energy on La, 17% on N (12% on N3) and 13% on Mg, so the crystal may be unstable at 0 K in this method, though the error from the fit or the k-points can be as large in a soft mode.", "With the imaginary modes simply left out, phono3py gives 6.0 W/(m K) at 300 K, as a mean over directions, with principal values from 3.8 to 8.2. That is by relaxation times and tunnelling, and without four-phonon scattering. It may be far off, and counts as no value. In our test in DFT, five real crystals with modes of up to 110i cm⁻¹ came out at 0.3 to 1.9 times their measured conductivities.", "In its harmonic spectrum, by frozen waves, a mode at Γ or on the zone's boundary is too soft, beside the calculation's noise, to be sure of its frequency or that it's real.", "The remaining notes are on the crystal's structure and ground state.", "The magnetic order is undecided, since the lowest states are too close to rank with confidence.", "The gap depends on the order: in r²SCAN and on the same k-points, another state, with opposed spins and no net moment, has a gap that is 0.18 eV wider.", "Without a U, the gap in r²SCAN of a compound with moments on an open d shell can be several times too narrow."]}, "run_times": {"this_property": ["Drawing of randomly displaced supercells: 1 s on 4 vCPUs (AMD EPYC).", "r²SCAN single point, 90 runs (spin-polarised): from 9 s (48 atoms, 2×2×2 k-mesh) to 74 s (80 atoms, 18 k-points) on 16 vCPUs, summing to 41 min.", "PBEsol+U single point, 6 runs (16 atoms, spin-polarised): from 7 s (24 k-points, light settings) to 43 s (200 k-points) on 4 vCPUs (AMD EPYC), summing to 2.1 min.", "PBEsol+U search for the lowest filling of the orbitals, 2 runs (16 atoms, 18 k-points, spin-polarised, light settings): 9 to 12 s each on 4 vCPUs (AMD EPYC).", "PBEsol+U relaxation (16 atoms, 96 k-points, spin-polarised, 5 steps): 20 s on 16 vCPUs (AMD EPYC).", "PBEsol+U single point with band energies, 2 runs (16 atoms, 200 k-points, spin-polarised): 20 s (bands at 40 k-points) and 31 s (bands at 127 k-points) on 16 vCPUs.", "PBEsol+U DFPT permittivity and Born charges with their ground state (16 atoms, 200 k-points, further k-points of its own for the field's response, spin-polarised): 76 s on 16 vCPUs (AMD EPYC).", "phono3py, harmonic phonons, after a fit of force constants to given forces (16 atoms, 441 q-points): 83 s on 16 vCPUs (Intel Xeon).", "phono3py, phonon Boltzmann transport by relaxation times with three-phonon scattering, after a fit of force constants to given forces (16 atoms, 441 q-points): 2.3 min on 16 vCPUs (Intel Xeon).", "Together these used 13 vCPU-hours."]}}